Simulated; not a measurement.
{"formula": "RbLuS2", "space_group": "R-3m", "property": "surface energy and band edges", "of": {"face": "(1 0 -1 4)", "termination": "S, with RbLu at 0.23 Å beneath it as cut"}, "method": {"name": "r²SCAN+rVV10 on a slab, with HSE06 for the band edges that are marked so", "program": "dft", "known_error": "In our tests on ten faces, ionisation energies were on average 0.4 eV off in HSE06 and 0.8 in r²SCAN, and up to 1.1 and 1.7 too low (MgO), and seven faces' affinities 0.3 and 0.4 eV off on average, and up to 0.9 and 1.2; the surface energy is untested."}, "notes": ["The cut breaks 5.7 Lu–S (2.70 Å) and 5.7 Rb–S (3.28 Å) bonds per nm², for the two new faces together.", "The slab is bare and stoichiometric. A learned potential (PET-OMat) chose its cut and starting positions, from which r²SCAN+rVV10 relaxed it, with its middle held. A reconstruction may have been missed.", "The remaining notes are on the crystal's structure and ground state.", "The gap in r²SCAN+rVV10 is typically 20 to 30% too narrow, by our tests."], "structure": {"cell": {"a": 3.951, "c": 22.792}, "sites": [["Rb", "3a", 0, 0, 0], ["Lu", "3b", 0, 0, 0.5], ["S", "6c", 0, 0, 0.2302]], "relaxed_in": "r²SCAN+rVV10", "starting_structure": "a measured one from the Crystallography Open Database", "slab": {"atoms": 28, "thickness_A": 20.5, "surface_cell": {"a": 3.95, "b": 8.86, "gamma": 90.0}}}, "values": {"surface_energy_J_per_m2": 0.52, "ionisation_energy_eV": 4.75, "electron_affinity_eV": 2.18, "ionisation_energy_hse06_eV": 5.09, "electron_affinity_hse06_eV": 1.87, "gap_at_face_eV": 2.57, "tensile_surface_stress_averaged_over_directions_N_per_m": 0.6, "outer_atoms_move_out_from_slab_middle_A": {"S": 0.0}}, "ground_state": {"method": "r²SCAN+rVV10", "program": "dft", "energy_above_hull_meV_per_atom": 0, "magnetic_order": "none"}, "run_times": {"this_property": ["The learned potential PET-OMat, first guess at the structure, which DFT may not use (4 atoms): 7 s on 4 vCPUs (AMD EPYC).", "The learned potential PET-OMat, screening and relaxations of candidate slabs, 3 runs (at most 128 atoms): from 24 s (1 face) to 96 s (13 faces) on 16 vCPUs, summing to 2.7 min.", "r²SCAN+rVV10 relaxation in a fixed cell, 6 runs (cell with vacuum): from 10 s (24 atoms, 15 k-points, 2 steps) to 45 s (56 atoms, 9 k-points, 4 steps) on 16 vCPUs, summing to 2.4 min.", "r²SCAN+rVV10 single point, 6 runs (cell with vacuum): from 10 s (20 atoms, 18 k-points) to 41 s (40 atoms, 9 k-points) on 16 vCPUs (Intel Xeon), summing to 2.0 min.", "r²SCAN+rVV10 single point, 6 runs: from 8 s (8 atoms, 72 k-points) to 33 s (16 atoms, 18 k-points, cell with vacuum) on 4 vCPUs (Intel Xeon), summing to 1.7 min.", "r²SCAN+rVV10 single point with band energies, 3 runs (cell with vacuum): from 30 s (24 atoms, 18 k-points, bands at 26 k-points) to 45 s (56 atoms, 9 k-points, bands at 20 k-points) on 16 vCPUs, summing to 1.9 min.", "r²SCAN+rVV10 single point with band energies, 2 runs (4 atoms, bands at 1 k-point): 4 s (100 k-points) and 4 s (81 k-points) on 4 vCPUs (Intel Xeon).", "HSE06 single point with band energies (4 atoms, 100 k-points, bands at 2 k-points): 9 s on 16 vCPUs (AMD EPYC).", "HSE06 single point, 3 runs (cell with vacuum): from 24 s (16 atoms, 8 k-points) to 1.7 min (40 atoms, 4 k-points) on 16 vCPUs (Intel Xeon), summing to 3.0 min.", "Together these used 3.3 vCPU-hours.", "These runs were for 3 cuts of its faces together."]}}